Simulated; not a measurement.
{"formula": "W2Mn21C6", "space_group": "Fm-3m", "property": "Bader charges", "method": {"name": "r²SCAN, with Bader's analysis of the density", "program": "our DFT code", "known_error": "In our tests on over 100 crystals, our DFT code's and VASP's mean charges of an element differed by 0.01 e in the median, and by about 0.3 e at most, in perchlorates, where our DFT code's match a calculation with all the electrons."}, "notes": ["Sites are numbered by element in the order of the structure's list, and are given only where an element's atoms differ by 0.05 e or more.", "A range is over the atoms of one site, which the magnetic order or its distortion makes unlike.", "A Bader charge is not an oxidation state: in a salt it's usually smaller, and in an alloy it also counts how the atoms share the space.", "Our own script averages the atoms' charges, and gives any maximum of the density on a bond between two like atoms of a non-metal or metalloid to those atoms.", "Electrons between the atoms, as in an electride, count as an atom's unless the density has a maximum there.", "The values leave out spin–orbit coupling.", "The remaining notes are on the crystal's structure and ground state.", "A non-collinear magnetic order, of which none was calculated, may be lower.", "r²SCAN can give a metal moments that are too large, or that the real one lacks, and can choose the wrong order.", "r²SCAN's large moments on Mn made several metals' volumes over 5% too large in our tests."], "caution": "The crystal's structure or ground state is in some doubt; see the notes after the results.", "values": {"mean_charges_e": {"W": 0.15, "Mn": 0.41, "C": -1.49}, "charges_of_unlike_sites_e": {"Mn1": 0.25, "Mn2": {"from": 0.35, "to": 0.53}, "Mn3": {"from": 0.27, "to": 0.49}}, "mean_basin_volumes_Å3": {"W": 16.4, "Mn": 10.2, "C": 9.5}}, "structure": {"cell": {"a": 10.681}, "sites": [["W", "8c", 0.25, 0.25, 0.25], ["Mn", "4a", 0, 0, 0], ["Mn", "32f", 0.3842, 0.3842, 0.3842], ["Mn", "48h", 0, 0.1704, 0.1704], ["C", "24e", 0.2805, 0, 0]], "relaxed_in": "r²SCAN", "starting_structure": "a calculated one from the Alexandria database"}, "ground_state": {"method": "r²SCAN", "program": "our DFT code", "energy_above_hull_meV_per_atom": 102, "magnetic_order": "ferrimagnetic", "kind_of_order_is_decided_in_this_method": false}, "notes_on_the_results": {"notes": ["The remaining notes are on the crystal's structure and ground state.", "The magnetic order is undecided, since the lowest states are too close to rank with confidence.", "In its magnetic order, a distortion strains the crystal by up to 0.7% and shifts atoms by up to 0.08 Å, which is averaged out in the structure that is given."]}, "run_times": {"this_property": ["Our DFT code, r²SCAN single point with Bader charges (29 atoms, 300 k-points, spin-polarised): 13 min on 16 vCPUs (Intel Xeon)."]}}